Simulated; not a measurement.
{"formula": "La4Zr3O12", "space_group": "P1", "property": "point defect", "of": {"defect": "interstitial Zr"}, "method": {"name": "r²SCAN supercell at one k-point, searched from several starting structures in PBEsol, relaxed in VASP, given its energies by single points in our DFT code, corrected for its size, and set against HSE06's band edges", "program": "VASP 6.6.1 for the supercells' structures, with our DFT code for their energies, our DFT code for the band edges and the permittivity, and pydefect 0.10.1 for the correction", "known_error": "This sort of defect wasn't checked systematically, but donors' levels deeper than 0.1 eV were 0.4 eV from measured ones on average, and anion vacancies' 0.6 eV; formation energies were 0.5 eV off for Schottky and Frenkel pairs, nearly all in halides, and a like calculation of neutral oxygen vacancies was 0.8 eV off. All those tests but the oxygen vacancies' had VASP's energies for the supercells, and not our DFT code's. The cells weren't relaxed again in our DFT code, which would usually change the energies only slightly. A capture's relaxation and emission peak are more sensitive to that."}, "notes": ["Charges from +4 to −2 were calculated, in a supercell of 57 atoms whose images lie 9.5 Å apart. There, at one mean-value k-point, away from Γ, VASP relaxed 20 defect structures with PBEsol, and then, with r²SCAN, the best at each charge that the defect held. A relaxation stops, often at its first step in the second functional, once it is predicted to gain under 4 meV more in the first or 8 meV in the second, and that gain is counted. One that runs out of steps may have up to 50 meV left. The size correction (after Kumagai and Oba) uses a static permittivity of 22 to 30 by axis.", "The remaining notes are on the crystal's structure and ground state.", "The gap in r²SCAN is typically 20 to 30% too narrow, by our tests."], "caution": "Some of these results are doubtful; see the notes after them.", "structure": {"cell": {"a": 6.622, "b": 6.635, "c": 6.638, "alpha": 98.03, "beta": 98.81, "gamma": 100.44}, "sites": [["La", "1a", 0, 0, 0], ["La", "1a", 0.0981, 0.2662, 0.5671], ["La", "1a", 0.4024, 0.788, 0.7201], ["La", "1a", 0.5629, 0.0938, 0.2636], ["Zr", "1a", 0.3245, 0.5352, 0.1561], ["Zr", "1a", 0.7177, 0.4068, 0.8758], ["Zr", "1a", 0.8445, 0.7008, 0.4631], ["O", "1a", 0.023, 0.3791, 0.9584], ["O", "1a", 0.1016, 0.9446, 0.6737], ["O", "1a", 0.1052, 0.5824, 0.4159], ["O", "1a", 0.275, 0.2513, 0.2676], ["O", "1a", 0.2855, 0.81, 0.0546], ["O", "1a", 0.3974, 0.4544, 0.8392], ["O", "1a", 0.5244, 0.7588, 0.4076], ["O", "1a", 0.6384, 0.0971, 0.9184], ["O", "1a", 0.663, 0.4872, 0.1846], ["O", "1a", 0.7522, 0.3183, 0.5696], ["O", "1a", 0.7701, 0.6994, 0.7692], ["O", "1a", 0.8801, 0.9529, 0.3097]], "relaxed_in": "r²SCAN", "starting_structure": "a guess, made by putting other elements into another crystal's structure, and relaxing or resizing it with learned potentials"}, "values": {"host_band_gap_eV": 5.47, "stable_charges": [4, 3, 2, 1, 0, -1, -2], "transition_levels": [{"charges": "+4/+3", "above_valence_band_eV": 3.65, "below_conduction_band_eV": 1.82}, {"charges": "+3/+2", "above_valence_band_eV": 3.93, "below_conduction_band_eV": 1.54}, {"charges": "+2/+1", "above_valence_band_eV": 3.97, "below_conduction_band_eV": 1.5}, {"charges": "+1/0", "above_valence_band_eV": 4.49, "below_conduction_band_eV": 0.99}, {"charges": "0/-1", "above_valence_band_eV": 4.62, "below_conduction_band_eV": 0.85}, {"charges": "-1/-2", "above_valence_band_eV": 4.79, "below_conduction_band_eV": 0.68}], "formation_energy_with_fermi_level_at_valence_band_top_eV": {"+4": -12.87, "+3": -9.22, "+2": -5.29, "+1": -1.32, "0": 3.17, "-1": 7.79, "-2": 12.57}, "formation_energy_with_fermi_level_in_mid_gap_eV": -1.93, "growth_for_these_energies": {"favours_the_defect": "most", "chemical_potentials_from_elements_at_0_K_eV": {"Zr": -0.09}, "in_equilibrium_with": ["the phases into which the crystal would decompose, in its place", "solid La₂O₃ from the Materials Project", "solid La₂Zr₂O₇ from the Materials Project", "solid Zr₃O from the Materials Project"]}, "opposite_growth": {"chemical_potentials_from_elements_at_0_K_eV": {"Zr": -9.5}, "in_equilibrium_with": ["the phases into which the crystal would decompose, in its place", "O₂ gas at 1000 K and 1 bar", "solid La₂O₃ from the Materials Project", "solid La₂Zr₂O₇ from the Materials Project"], "adds_to_formation_energy_eV": 9.4}, "unpaired_electrons": {"+4": 0, "+3": 1, "+2": 2, "+1": 3, "0": 2, "-1": 1, "-2": 0}, "capture_of_a_carrier": {"charge_before": 3, "captures": "hole", "zero_phonon_line_eV": 3.65, "relaxation_energy_eV": 0.82, "mean_phonon_energy_meV": 60, "huang_rhys_factor": 13.6, "classical_barrier_to_nonradiative_capture_eV": 2.44, "emission_peak_if_radiative_eV": 2.83, "emission_width_at_300_K_eV": 0.58}}, "ground_state": {"method": "r²SCAN", "program": "our DFT code", "energy_above_hull_meV_per_atom": 65, "magnetic_order": "none"}, "notes_on_the_results": {"notes": ["Aligned by the mean electrostatic potential, HSE06's valence-band top lies 0.70 eV below r²SCAN's, and its conduction-band bottom 0.38 eV above r²SCAN's, whose gap is 4.39 eV with the supercell's settings. Unless it is said below, a deep level stays put while those edges move, so its depth changes by that edge's shift.", "The formation energies and levels are from single points in our DFT code with r²SCAN, at the same k-point, on the structures that VASP relaxed: the perfect cell's and the defect's at charges of +4, +3, +2, +1, 0, −1 and −2. The elements' energies are our DFT code's too, as the chemical potentials are. The structures, the spins, the orbitals that decide which states count and the relaxation that follows a capture are VASP's. So are r²SCAN's own gap and band edges above, and the energy by which the perfect crystal traps a carrier, which therefore compares only roughly with the energies here.", "At a charge of +4, it has 6 O at 2.01 to 2.22 Å. At a charge of +3, with one unpaired electron and 56% of the atoms' spin on one Zr, it has 6 O at 2.06 to 2.27 Å. At a charge of +2, with two unpaired electrons and 54% of the atoms' spin on one Zr, it has 6 O at 2.12 to 2.39 Å. At a charge of +1, with three unpaired electrons and 54% of the atoms' spin on one Zr, it has 6 O at 2.14 to 2.42 Å. At a charge of 0, with two unpaired electrons and 51% of the atoms' spin on one Zr, it has 6 O at 2.15 to 2.47 Å.", "These energies put the crystal 65 meV per atom above its competing phases of other formulas, so it is taken as level with them, which narrows the chemical potentials' range or fixes them. From its element at 0 K, whatever else that would form, it costs 0.09 eV less.", "At a charge of +3 the defect can capture a hole from the valence-band top, which frees 3.65 eV. The atoms then move, by 2.4 amu^½ Å in mass-weighted distance, and give 0.82 eV to phonons, so the emission peaks at 2.83 eV. Of that relaxation, 0.34 eV is the correction for the cell's size, mostly for the ions' polarisation beyond it. The motion and its forces are only those within the cell. By the forces that set off that motion, the phonons' mean energy is 60 meV, and so the Huang–Rhys factor is 14. That makes the band 0.52 eV wide at half its height in the cold, and 0.58 eV at 300 K. The two states' parabolas cross 2.4 eV up, which is the classical barrier to capture without light. Any error in HSE06's gap passes into these energies. Stiff modes rule the phonons' mean energy, so the Huang–Rhys factor is a lower bound. This isn't the light of a transition within Zr's own d or f shells, which wasn't calculated. The hole is taken from its band's edge, though by this method it first traps itself in this crystal, by 1.03 eV, which would lower the zero-phonon line by as much. In our tests in GaN, this method's emission peaks were 0.15 to 0.9 eV too low.", "Where Zr has a partly filled d or f shell, its levels are less sure, since r²SCAN misplaces such a shell. Much of the conduction-band bottom lies on La, whose 4f levels r²SCAN misplaces, so the defect's levels are less sure than usual.", "O₂ is taken as no richer than at 1000 K and 1 bar, and all else is at 0 K. With the Fermi level less than 3.22 eV above the valence-band top its energy is below zero, so it would form until it had pushed the Fermi level back. No growth is in equilibrium with so unstable a crystal. Its own atoms' chemical potentials are on average 0.06 eV higher than those that are used, and one element's may be many times that, which would shift the formation energies, but not the levels.", "The size correction reaches 2.5 eV, so the energy at a charge of +4 and +3 is less sure. By this method, the last electron at a charge of −2 is bound hardly more deeply, if at all, than one that traps itself in the perfect crystal, which gains 0.66 eV with its self-interaction avoided. So it may belong or pass to the host, and that charge may not be stable. The charges +2, 0 and −1 are stable by 0.09 eV at most, which is within this method's error, so they may not all be stable. Its structure at a charge of −1 and −2 isn't described here, and may differ by bonds that are broken or made. Each charge's spin was chosen at a k-point that splits degenerate levels, and in PBEsol unless another came close there, so a higher one may be the true one. Only its likeliest places were calculated, so a lower one may have been missed. Only the nearest neighbours are listed, so longer bonds may be left out. HSE06 often makes so wide a gap too narrow, by a few tenths of an eV or, in the widest, by over 2 eV, so levels may lie further from one edge or both than is given, and one just inside the true gap may be missed. The edges' error also passes into the formation energies of charged states, and of those with a shallow or localised carrier.", "The remaining notes are on the crystal's structure and ground state.", "Another structure of this formula, one built by analogy with a form of Y₄Zr₃O₁₂, in space group P-1, lies 24 meV per atom below the crystal."]}, "run_times": {"this_property": ["Our DFT code, r²SCAN single point (19 atoms, 36 k-points): 22 s on 4 vCPUs (AMD EPYC).", "Our DFT code, HSE06 single point with band energies (19 atoms, 3×3×3 k-mesh, bands at 6 k-points): 2.9 min on 16 vCPUs (AMD EPYC).", "Our DFT code, r²SCAN single point with band energies (19 atoms, 75 k-points, bands at 4 k-points): 12 s on 16 vCPUs (AMD EPYC).", "Our DFT code, r²SCAN DFPT Γ-point phonons, permittivity and Born charges with their ground state (19 atoms, 36 k-points, further k-points of its own for the field's response): 81 s on 16 vCPUs (AMD EPYC).", "pydefect, finite-size charge corrections, 26 runs: 2 to 5 s each on 4 vCPUs, summing to 71 s.", "Our DFT code, r²SCAN single point, 8 runs (1 k-point): from 14 s (58 atoms, charged cell) to 48 s (58 atoms, spin-polarised, charged cell) on 4 vCPUs (Intel Xeon), summing to 4.0 min.", "Its runs, timed or not, include those on the perfect crystal, and any on an element, but not those behind its hull of competing phases."]}}